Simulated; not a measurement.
{"formula": "C6H8FeN8O2S2", "space_group": "C2/c", "property": "effective masses", "method": {"name": "r²SCAN+rVV10 without spin–orbit coupling or phonons, as the bare bands' conductivity masses, averaged over each edge's carriers at 300 K", "program": "The DFT code and BoltzTraP2 26.3.1", "known_error": "We have no test on magnets or on bands as narrow as its electrons' and holes', whose masses depend strongly on the functional, and whose real carriers often hop as small polarons."}, "notes": ["A carrier's mass is the harmonic mean over directions.", "The distance to the next band is the least at one k-point, among the states within 0.1 eV of the edge.", "A density-of-states mass is that of one band with both spins which would hold as many carriers.", "The moments are held in their order, which a real crystal may have lost at 300 K. Another order, even of nearly the same energy, can halve or double a heavy mass.", "Values are capped at 50 mₑ. A heavier mass is only rough, and the interpolation's noise can make it far too light.", "Coordinates of k are in the reciprocal axes of the conventional cell.", "The remaining notes are on the crystal's structure and ground state.", "Without a U, the gap in r²SCAN+rVV10 of a compound with moments on an open d shell can be several times too narrow.", "r²SCAN+rVV10 can choose the wrong magnetic order, or give one to a crystal that really has none."], "caution": "Some of these results are doubtful; see the notes after them.", "values": {"electron_mass_mₑ": 13, "electron_masses_by_direction_mₑ": {"along a": 8.5, "along b": 8.8, "normal to the ab plane": "over 50"}, "electron_density_of_states_mass_mₑ": 9.4, "effective_density_of_conduction_states_at_300_K_per_cm3": 7.2e+20, "conduction_bottom_at": "zone-boundary point k = (0.5, 0.5, −0.5)", "distance_to_the_next_conduction_band_of_its_spin_eV": 0.0, "distance_to_the_conduction_bottom_of_the_other_spin_eV": 0.53, "hole_mass_mₑ": 40, "hole_masses_by_direction_mₑ": {"along a": 24, "along b": 32, "normal to the ab plane": "over 50"}, "hole_density_of_states_mass_mₑ": 13, "effective_density_of_valence_states_at_300_K_per_cm3": 1.2e+21, "valence_top_at": "Γ", "distance_to_the_next_valence_band_of_its_spin_eV": 0.0, "distance_to_the_valence_top_of_the_other_spin_eV": 1.39}, "structure": {"cell": {"a": 19.07, "b": 5.81, "c": 11.693, "beta": 112.07}, "sites": [["Fe", "4c", 0.25, 0.25, 0], ["C", "8f", 0.0841, 0.0953, 0.8523], ["C", "8f", 0.0852, 0.2094, 0.2431], ["C", "8f", 0.129, 0.4145, 0.5466], ["O", "8f", 0.2467, 0.4607, 0.8509], ["N", "8f", 0.0387, 0.0621, 0.2723], ["N", "8f", 0.1542, 0.047, 0.8715], ["N", "8f", 0.1551, 0.1458, 0.3031], ["N", "8f", 0.1745, 0.4595, 0.0358], ["H", "8f", 0.0653, 0.3526, 0.1798], ["H", "8f", 0.0636, 0.2339, 0.8926], ["H", "8f", 0.2175, 0.0513, 0.1895], ["H", "8f", 0.225, 0.3837, 0.3377], ["S", "8f", 0.0656, 0.2434, 0.5604]], "relaxed_in": "r²SCAN+rVV10", "starting_structure": "a measured one from the Crystallography Open Database"}, "ground_state": {"method": "r²SCAN+rVV10", "program": "dft", "energy_above_hull_meV_per_atom": 295, "magnetic_order": "ferromagnetic", "kind_of_order_is_decided_in_this_method": false}, "notes_on_the_results": {"notes": ["Electrons, whose edge lies at the zone-boundary point k = (0.5, 0.5, −0.5): 8.54 mₑ along a, 8.76 along b and 150 normal to the ab plane, with a harmonic mean of 12.6. Their density-of-states mass, that of one band with both spins which would hold as many carriers as all their valleys do, is 9.37 mₑ. At the edge's own wavevector, the next band of its spin lies 0.06 eV higher. Among the states within 0.1 eV of the edge, that vertical distance falls to zero. The other spin's edge lies about 0.53 eV higher.", "Holes, whose edge lies at Γ: 23.6 mₑ along a, 31.9 along b and 1100 normal to the ab plane, with a harmonic mean of 40.1. Their density-of-states mass, that of one band with both spins which would hold as many carriers as all their valleys do, is 13.1 mₑ. At the edge's own wavevector, the next band of its spin lies 0.02 eV lower. Among the states within 0.1 eV of the edge, that vertical distance falls to zero. The other spin's edge lies about 1.39 eV lower.", "HSE06 puts the conduction bottom at Γ, so the electrons' masses may differ from these.", "HSE06 puts the valence top at zone-boundary point k = (0.5, 0.5, −0.5), so the holes' masses may differ from these.", "The gap of these bands, 1.04 eV, is well under HSE06's, 3.13, but HSE06 can overstate the gaps of such compounds, so either may be the nearer.", "The remaining notes are on the crystal's structure and ground state.", "The magnetic order is undecided, since the lowest states are too close to rank with confidence."]}, "run_times": {"this_property": ["r²SCAN+rVV10 single point with band energies, 5 runs (54 atoms, 80 k-points, spin-polarised): from 49 s (bands at 7 k-points) to 3.4 min (bands at 232 k-points) on 16 vCPUs (AMD EPYC), summing to 11 min.", "BoltzTraP2, band interpolation and Boltzmann transport (54 atoms, 6 bands, 234 irreducible k-points): 3 s on 4 vCPUs (Intel Xeon).", "Together these used 2.9 vCPU-hours."]}}